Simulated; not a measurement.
{"material": "amorphous Si₀.₆Ti₀.₄O₂ on GaN", "family": "amorphous insulators on GaN and silicon carbide", "design": {"channel": "GaN", "host": "Si", "guest": "Ti", "share": 0.4, "nitrogen": 0}, "what": "one cell of amorphous Si₀.₆Ti₀.₄O₂", "formula": "Ti15O74Si22", "method": "Quenched from the melt with the learned potential PET-MAD, which also gave the vibrations, and relaxed with its cell in r²SCAN (our DFT code). The gap with vibrations is from one snapshot, so its difference from the gap at rest is noisy. A gap is at Γ. It passes over one filled level for every 20 anions, and up to as many empty ones that are spread over fewer than ten atoms. The optical permittivity is from r²SCAN in VASP.", "check_against_measurements": {"summary": "Barriers for holes were compared with 18 photoemission values from three groups, mostly of simple oxides on GaN. A change of insulator within one group's values was 0.63 eV off, against 1.03 eV for predicting no change, but among the metal oxides alone it was hardly better than predicting no change. Barriers for electrons failed the same check (1.6 eV off, no better than no change), and oxynitrides, the interface's own dipole and the other properties are unchecked.", "properties": {"barrier for holes": {"bar": "missed, with an error in a change of 0.63 eV, where 0.5 was allowed and predicting no change gives 1.03", "least_change_taken_as_resolved": "0.65 eV"}}, "failed": {"barrier for electrons": "an error in a change of 1.63 eV, against a bar of 0.50 and 1.60 for predicting no change"}}, "known_limit": "Against 12 measured cases on GaN and SiC, ten of this method's conduction edges were within about 0.8 eV, as often high as low. MgO's was about 3 eV too low, and that of an oxide of Al and Ti 1.5 eV too high. So a change in the barrier for electrons between insulators was no better than predicting none.", "caveats": ["By our own rule, a cell is partly crystallised if its cations' strongest Bragg peak is over half a perfect crystal's. Glassy ones have 0.15 to 0.4 of it, and some lie between.", "The hybrid's gaps of these glasses can miss those of real films by about 2 eV either way. Silica's is 9.9 eV against a measured 8.9 (Afanas'ev and Stesmans, 2000), and MgO's barriers on GaN are 2.3 eV for holes and 0.1 for electrons, against a measured 1.2 and 2.8 (Supardan and colleagues, 2019)."], "quench_ps": 13.8, "partly_crystallised": false, "density_g_cm3": 2.543, "optical_permittivity_zz": 2.932, "gap_ev": {"r2scan": 4.014, "hse06": 5.15, "dielectric_dependent_pbe0": 6.863, "dielectric_dependent_pbe0_with_vibrations": 6.052}, "cations": {"Si": {"anions_around": 4.0, "median_bond_angstrom": 1.621}, "Ti": {"anions_around": 4.933, "median_bond_angstrom": 1.846}}, "largest_force_left_ev_angstrom": 0.025, "structure_from_learned_potential": {"lattice_angstrom": [[11.894, 0.0, 0.0], [0.0, 11.894, 0.0], [0.0, 0.0, 11.894]], "sites_fractional": [["O", 0.211, 0.7929, 0.2835], ["O", 0.1756, 0.4806, 0.4079], ["O", 0.6862, 0.0229, 0.5639], ["O", 0.4462, 0.309, 0.2315], ["Si", 0.4507, 0.0434, 0.347], ["Si", 0.7092, 0.3009, 0.5864], ["Si", 0.7035, 0.7261, 0.3684], ["Ti", 0.5225, 0.3579, 0.3835], ["O", 0.2544, 0.8444, 0.4985], ["O", 0.3927, 0.4254, 0.4379], ["O", 0.0319, 0.312, 0.649], ["Ti", 0.5971, 0.2103, 0.1935], ["O", 0.2152, 0.1859, 0.2798], ["O", 0.8342, 0.5658, 0.7633], ["O", 0.029, 0.3149, 0.3826], ["Ti", 0.6822, 0.5147, 0.735], ["Si", 0.6515, 0.4651, 0.1853], ["O", 0.0536, 0.5632, 0.6908], ["O", 0.1376, 0.9835, 0.3665], ["Si", 0.2677, 0.4249, 0.4924], ["O", 0.1146, 0.056, 0.0614], ["Si", 0.292, 0.4843, 0.9177], ["O", 0.3524, 0.952, 0.3351], ["Si", 0.5486, 0.7042, 0.558], ["O", 0.1547, 0.6503, 0.0873], ["O", 0.6024, 0.0137, 0.7759], ["Si", 0.3109, 0.7857, 0.6072], ["O", 0.462, 0.0954, 0.2173], ["O", 0.2372, 0.5569, 0.8189], ["O", 0.1955, 0.4331, 0.9981], ["O", 0.7558, 0.4049, 0.6564], ["O", 0.6756, 0.8067, 0.8139], ["O", 0.6531, 0.5683, 0.8808], ["Si", 0.8684, 0.5823, 0.2722], ["O", 0.6654, 0.2054, 0.6756], ["O", 0.602, 0.3389, 0.5124], ["O", 0.6116, 0.618, 0.6416], ["O", 0.735, 0.848, 0.4232], ["O", 0.9924, 0.4145, 0.8384], ["Ti", 0.1333, 0.9227, 0.9838], ["Ti", 0.0029, 0.1465, 0.0987], ["Ti", 0.6627, 0.7046, 0.9279], ["O", 0.6949, 0.9605, 0.9703], ["O", 0.3514, 0.8836, 0.6951], ["O", 0.8065, 0.6376, 0.3808], ["O", 0.311, 0.2144, 0.0501], ["O", 0.9805, 0.1269, 0.2442], ["O", 0.4771, 0.0872, 0.6255], ["Ti", 0.0102, 0.6612, 0.0379], ["O", 0.1613, 0.2585, 0.8324], ["Ti", 0.3479, 0.199, 0.5593], ["Si", 0.2372, 0.8911, 0.373], ["O", 0.0316, 0.826, 0.03], ["O", 0.5602, 0.9774, 0.3902], ["O", 0.0238, 0.1276, 0.4933], ["O", 0.7803, 0.511, 0.1978], ["O", 0.6996, 0.1018, 0.1416], ["Ti", 0.2568, 0.7452, 0.146], ["Si", 0.4544, 0.3268, 0.7722], ["O", 0.2602, 0.8548, 0.0393], ["Ti", 0.0908, 0.1265, 0.3526], ["Si", 0.9631, 0.5432, 0.7932], ["Si", 0.7678, 0.0107, 0.073], ["O", 0.4058, 0.3095, 0.6459], ["O", 0.6532, 0.3404, 0.1304], ["O", 0.2537, 0.4955, 0.6081], ["Ti", 0.2912, 0.2036, 0.8995], ["O", 0.9536, 0.1928, 0.8135], ["O", 0.977, 0.5183, 0.316], ["O", 0.1355, 0.4065, 0.2064], ["Ti", 0.9363, 0.0499, 0.8547], ["Si", 0.0389, 0.2977, 0.7847], ["O", 0.4117, 0.1526, 0.4205], ["O", 0.5722, 0.5465, 0.1119], ["Si", 0.4704, 0.6231, 0.0656], ["O", 0.7856, 0.7256, 0.0228], ["O", 0.3868, 0.5532, 0.9837], ["O", 0.8174, 0.2547, 0.5158], ["Si", 0.0799, 0.4303, 0.3276], ["Si", 0.1889, 0.5795, 0.6933], ["O", 0.4131, 0.7015, 0.5716], ["Si", 0.6398, 0.9224, 0.4864], ["Si", 0.698, 0.9373, 0.8354], ["Si", 0.7971, 0.7739, 0.1481], ["O", 0.0334, 0.288, 0.0565], ["O", 0.236, 0.2911, 0.5074], ["O", 0.4345, 0.1958, 0.8225], ["O", 0.82, 0.9784, 0.7903], ["Si", 0.0872, 0.4135, 0.0785], ["O", 0.6218, 0.2286, 0.3318], ["O", 0.9908, 0.5083, 0.0733], ["Ti", 0.9692, 0.2628, 0.5198], ["O", 0.5902, 0.6805, 0.428], ["O", 0.9058, 0.6941, 0.1917], ["O", 0.0592, 0.97, 0.8489], ["O", 0.2154, 0.7094, 0.6647], ["Si", 0.6096, 0.0846, 0.6586], ["O", 0.5772, 0.8382, 0.5739], ["O", 0.8167, 0.9083, 0.1488], ["O", 0.0006, 0.6343, 0.8908], ["O", 0.5627, 0.4039, 0.7716], ["Ti", 0.3418, 0.2062, 0.1985], ["O", 0.8823, 0.0714, 0.0129], ["O", 0.2687, 0.0995, 0.6454], ["Ti", 0.3666, 0.0298, 0.7357], ["O", 0.3915, 0.6759, 0.163], ["O", 0.6003, 0.4642, 0.3123], ["O", 0.3555, 0.3744, 0.8616], ["O", 0.5303, 0.7267, 0.9996], ["O", 0.693, 0.7461, 0.2324], ["O", 0.2876, 0.0512, 0.8707]]}, "structure_after_r2scan": {"lattice_angstrom": [[11.124, 0.024, -0.066], [0.024, 11.849, 0.1], [-0.066, 0.1, 12.486]], "sites_fractional": [["O", 0.2584, 0.8064, 0.2949], ["O", 0.2173, 0.4973, 0.3883], ["O", 0.6959, 0.0217, 0.5494], ["O", 0.4358, 0.2817, 0.1722], ["Si", 0.4202, 0.0615, 0.3735], ["Si", 0.7551, 0.2964, 0.601], ["Si", 0.6969, 0.7369, 0.3494], ["Ti", 0.5428, 0.3317, 0.4083], ["O", 0.2168, 0.8222, 0.5039], ["O", 0.4166, 0.4126, 0.4709], ["O", 0.0555, 0.3174, 0.6591], ["Ti", 0.5884, 0.2137, 0.1907], ["O", 0.1957, 0.1744, 0.2661], ["O", 0.8185, 0.5788, 0.7996], ["O", 0.0264, 0.3646, 0.394], ["Ti", 0.6739, 0.5045, 0.7251], ["Si", 0.6642, 0.4542, 0.2002], ["O", 0.0451, 0.5757, 0.7025], ["O", 0.0841, 0.9412, 0.3519], ["Si", 0.2775, 0.4407, 0.4948], ["O", 0.0761, 0.0432, 0.1152], ["Si", 0.3, 0.4728, 0.9213], ["O", 0.2942, 0.0011, 0.4031], ["Si", 0.5552, 0.696, 0.5411], ["O", 0.1524, 0.6659, 0.1082], ["O", 0.5936, 0.0006, 0.7441], ["Si", 0.3064, 0.7836, 0.6015], ["O", 0.4265, 0.0746, 0.2426], ["O", 0.246, 0.5297, 0.8123], ["O", 0.1977, 0.4291, 0.003], ["O", 0.7876, 0.4065, 0.6685], ["O", 0.6791, 0.8008, 0.8114], ["O", 0.6019, 0.5685, 0.843], ["Si", 0.8829, 0.6038, 0.2749], ["O", 0.7101, 0.1911, 0.6782], ["O", 0.6406, 0.323, 0.5214], ["O", 0.6161, 0.5982, 0.616], ["O", 0.7203, 0.865, 0.3898], ["O", 0.9924, 0.4192, 0.8408], ["Ti", 0.1186, 0.937, 0.0146], ["Ti", 0.9678, 0.1536, 0.1181], ["Ti", 0.6867, 0.6774, 0.8996], ["O", 0.6588, 0.9733, 0.9447], ["O", 0.3643, 0.8921, 0.6614], ["O", 0.8165, 0.6617, 0.3745], ["O", 0.2897, 0.1507, 0.0335], ["O", 0.94, 0.1467, 0.2567], ["O", 0.4889, 0.1196, 0.6146], ["Ti", 0.0045, 0.6635, 0.04], ["O", 0.1596, 0.2501, 0.841], ["Ti", 0.3426, 0.2186, 0.5673], ["Si", 0.213, 0.887, 0.389], ["O", 0.0142, 0.8302, 0.0232], ["O", 0.5223, 0.976, 0.4171], ["O", 0.067, 0.1384, 0.4698], ["O", 0.7943, 0.5124, 0.2217], ["O", 0.6515, 0.0885, 0.1238], ["Ti", 0.27, 0.7558, 0.1576], ["Si", 0.4541, 0.3163, 0.7796], ["O", 0.2596, 0.8748, 0.0636], ["Ti", 0.0758, 0.0947, 0.3347], ["Si", 0.9629, 0.5509, 0.8081], ["Si", 0.7304, 0.0101, 0.0512], ["O", 0.3768, 0.3217, 0.6694], ["O", 0.6849, 0.3304, 0.1484], ["O", 0.2438, 0.5148, 0.5976], ["Ti", 0.2925, 0.1749, 0.891], ["O", 0.9318, 0.2102, 0.8098], ["O", 0.0138, 0.5635, 0.3077], ["O", 0.1403, 0.4098, 0.207], ["Ti", 0.9206, 0.0735, 0.8676], ["Si", 0.0376, 0.3033, 0.7855], ["O", 0.4153, 0.1879, 0.4269], ["O", 0.5819, 0.5267, 0.1167], ["Si", 0.4883, 0.6153, 0.0609], ["O", 0.8031, 0.6975, 0.0176], ["O", 0.3935, 0.5533, 0.9815], ["O", 0.8674, 0.257, 0.5312], ["Si", 0.1002, 0.455, 0.3231], ["Si", 0.1913, 0.5805, 0.6997], ["O", 0.4114, 0.7028, 0.5552], ["Si", 0.6368, 0.922, 0.4798], ["Si", 0.689, 0.9339, 0.824], ["Si", 0.7834, 0.7647, 0.1292], ["O", 0.0271, 0.2862, 0.0681], ["O", 0.2195, 0.313, 0.5103], ["O", 0.4458, 0.1821, 0.8168], ["O", 0.8222, 0.9792, 0.7955], ["Si", 0.0862, 0.4121, 0.085], ["O", 0.6126, 0.212, 0.3288], ["O", 0.9861, 0.5101, 0.0738], ["Ti", 0.0281, 0.2779, 0.5173], ["O", 0.5856, 0.6816, 0.4135], ["O", 0.9065, 0.7095, 0.1873], ["O", 0.0642, 0.0185, 0.8908], ["O", 0.2315, 0.7111, 0.6881], ["Si", 0.6273, 0.088, 0.6433], ["O", 0.6049, 0.8228, 0.5661], ["O", 0.7841, 0.8998, 0.1126], ["O", 0.0162, 0.6354, 0.8991], ["O", 0.5781, 0.3778, 0.7604], ["Ti", 0.3214, 0.1756, 0.1748], ["O", 0.851, 0.0864, 0.0126], ["O", 0.2691, 0.1098, 0.6414], ["Ti", 0.3835, 0.03, 0.719], ["O", 0.4106, 0.6808, 0.149], ["O", 0.5965, 0.4384, 0.3141], ["O", 0.3734, 0.359, 0.8831], ["O", 0.5687, 0.7081, 0.9968], ["O", 0.6798, 0.7383, 0.2182], ["O", 0.2999, 0.0293, 0.844]]}, "run_times": ["r²SCAN and HSE06 on the channel's crystal in our DFT code (4 atoms): 11 s on 16 vCPUs (Intel Xeon).", "melt, quench and vibrations of the glass with PET-MAD, 6 runs (111 atoms): 844 to 1,694 s each on 4 vCPUs (AMD EPYC, Intel Xeon).", "r²SCAN relaxation of the glass in our DFT code, 6 runs (111 atoms): 128 to 650 s each on 16 vCPUs (AMD EPYC).", "levels of the glass in our DFT code, once with HSE06 and twice with dielectric-dependent PBE0, 6 runs (111 atoms): 292 to 588 s each on 16 vCPUs (AMD EPYC, Intel Xeon).", "melt and quench of the insulator on the channel with PET-MAD, 10 runs (297 atoms): 1,269 to 1,766 s each on 16 vCPUs (AMD EPYC).", "r²SCAN relaxation of the stack in our DFT code, 10 runs (387 atoms): 393 to 1,180 s each on 16 vCPUs (AMD EPYC, Intel Xeon)."]}